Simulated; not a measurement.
{"material": "amorphous Zn₄₄Ge₃₀W₂₀In₆ oxide", "nominal_atomic_percent": {"Ge": 10.99, "In": 2.2, "O": 63.37, "W": 7.33, "Zn": 16.12}, "how_its_cells_were_made": "The learned potential PET-MAD-S 1.6 cooled 6 melts of about 99 atoms (starting temperature 2900 to 3900 K) at 64 to 86 K/ps, with its pressure corrected to DFT's, to 45% of their starting temperature, and then to 300 K in a few ps. VASP, in r²SCAN+rVV10 without spin, then relaxed each glass's atoms and volume at 0 K. Springs kept the hot anions from pairing. So fast a quench leaves more disorder than a real glass has, and the composition may really crystallise or unmix.", "cell": "Number 2 of 6. One cell's values scatter about the glass's.", "atoms_in_the_cell": {"Ge": 11, "In": 2, "O": 65, "W": 8, "Zn": 16}, "structure": {"method": "A learned potential's quench, last relaxed in r²SCAN+rVV10 by our DFT code.", "cubic_cell_side_angstrom": 11.179, "positions_angstrom": {"Ge": [[6.88, 3.77, 9.44], [0.74, 3.36, 9.6], [7.41, 5.8, 5.0], [2.23, 7.6, 6.06], [3.22, 8.66, 3.13], [3.77, 4.38, 10.71], [0.05, 8.05, 10.12], [10.65, 9.13, 3.73], [1.05, 7.12, 1.73], [5.48, 6.75, 10.65], [4.07, 3.54, 2.6]], "In": [[5.78, 1.88, 0.57], [2.22, 9.58, 8.73]], "O": [[8.47, 0.03, 0.67], [9.78, 7.9, 4.58], [2.89, 10.27, 2.64], [2.23, 4.4, 9.63], [4.14, 4.94, 3.69], [8.98, 5.9, 1.13], [0.08, 8.44, 2.24], [4.87, 8.07, 3.14], [0.48, 6.75, 0.12], [2.72, 2.07, 8.17], [7.54, 4.71, 3.64], [10.4, 3.56, 4.79], [9.54, 8.14, 10.0], [9.93, 3.43, 1.96], [6.1, 3.01, 8.04], [6.55, 10.56, 9.59], [7.67, 9.89, 4.99], [1.0, 1.88, 10.47], [2.48, 7.61, 4.33], [0.89, 11.13, 8.1], [8.93, 5.79, 5.85], [8.13, 7.91, 7.18], [3.75, 3.37, 5.91], [5.54, 8.4, 5.95], [0.58, 7.0, 6.1], [10.81, 4.3, 10.64], [0.78, 9.6, 10.53], [10.15, 6.28, 7.97], [9.7, 10.47, 3.12], [3.34, 4.56, 1.26], [7.13, 7.24, 3.96], [1.28, 7.65, 8.87], [3.77, 6.24, 10.33], [4.09, 2.63, 10.73], [10.27, 9.13, 6.91], [6.5, 2.22, 5.1], [2.39, 0.81, 5.58], [11.15, 3.31, 8.04], [5.57, 4.68, 10.2], [10.47, 0.95, 5.78], [6.52, 7.08, 9.3], [4.37, 8.92, 8.86], [8.48, 2.88, 6.86], [6.57, 0.96, 2.44], [3.2, 6.35, 6.86], [7.28, 2.36, 10.44], [0.56, 1.61, 3.25], [5.05, 0.97, 6.89], [5.0, 11.13, 0.59], [5.13, 10.41, 4.16], [5.74, 3.4, 1.99], [0.52, 5.53, 2.34], [3.36, 10.84, 9.93], [8.22, 4.78, 9.07], [2.38, 9.19, 6.68], [9.71, 0.92, 9.23], [7.66, 0.35, 7.25], [6.12, 5.65, 6.18], [5.23, 8.46, 0.12], [8.68, 1.57, 3.44], [5.91, 6.21, 1.09], [2.74, 7.52, 1.77], [0.78, 9.96, 4.49], [3.54, 1.92, 2.89], [7.17, 9.5, 2.47]], "W": [[8.07, 11.02, 2.35], [5.03, 9.93, 10.24], [10.32, 1.94, 4.27], [3.48, 1.78, 6.61], [6.21, 9.01, 4.43], [10.41, 4.86, 1.15], [6.97, 1.93, 6.77], [9.97, 7.36, 6.48]], "Zn": [[10.64, 1.42, 7.66], [4.29, 5.2, 5.63], [6.22, 7.31, 7.4], [7.09, 2.85, 3.36], [9.54, 4.4, 7.57], [4.58, 0.22, 2.58], [7.41, 6.14, 2.25], [2.81, 1.42, 10.07], [8.36, 9.82, 6.85], [8.5, 6.79, 9.21], [0.72, 10.42, 6.34], [4.39, 6.29, 2.29], [1.93, 0.38, 3.71], [0.01, 0.08, 9.99], [8.06, 0.53, 9.88], [2.52, 6.2, 8.73]]}}, "density": {"method": "The volume that VASP's r²SCAN+rVV10 gave after the learned potential's quench.", "known_error": "It was 4% from the measured density (root mean square) in 45 oxide glasses and dense films.", "g_per_cm3": 5.45}, "thermal_conductivity": {"method": "Calculated by the harmonic theory of Allen and Feldman, in r²SCAN+rVV10 without spin, by our plane-wave PAW DFT code. That relaxed the cell's atoms again at its volume, to 0.003 eV/Å, and found its force constants by perturbation theory, at 500 eV and Γ. They were interpolated to 4×4×4 wavevectors, with the long-ranged forces of the Born charges. A mode's diffusivity sums its couplings to the others by the heat flux, and we gave that sum's delta function a Gaussian's standard deviation of 0.99 meV, which is four spacings of the lower half of the modes. The modes have Bose–Einstein statistics, and the structure is frozen at every temperature. Anharmonicity, the long free paths of sound waves, any electrons' heat and a film's interfaces are left out.", "known_error": "It usually reads low, and it failed its check on films. For about 55 bulk oxide glasses at room temperature, it gave a median 0.8 of the measured value, and 0.65 to 1.1 for eight in ten. About a quarter of those were measured as diffusivities, which we multiplied by our own heat capacities. For 19 oxide and nitride films the median was 0.8 too, but that range was 0.5 to 1.6, and it predicted the changes between one laboratory's films no better than assuming none. In–Zn and In–Ga–Zn oxides read 0.45 to 0.75, and no oxide of Hf or Zr could be checked. Other temperatures are nearly unchecked, and the cold values can be much lower still, as Si₃N₄'s was at 100 K.", "at_300_k_w_per_m_k": 0.562, "along_x_y_and_z_at_300_k_w_per_m_k": [0.572, 0.584, 0.531], "by_temperature_w_per_m_k": {"100 K": 0.345, "150 K": 0.435, "200 K": 0.493, "250 K": 0.533, "300 K": 0.562, "400 K": 0.601, "500 K": 0.624, "600 K": 0.638}}, "dielectric_response": {"method": "Perturbation theory in r²SCAN+rVV10 by our DFT code, on a shifted 2×2×2 mesh, with the ions' part from the harmonic modes at Γ. One soft mode can dominate that part in a cell.", "known_error": "These weren't themselves checked against measurements. In 356 oxide cells both constants were a median 2% above those of a method in VASP, whose static constant erred by about 25% against measured oxides. That one was 1.6 to 1.8 times too high for five of nine films with much La or Zr, and only 0.4 to 0.6 of the four highest measured constants, those of Nb₂O₅, SrTa₂O₆, LaLuO₃ and a bismuth borate.", "electronic_dielectric_constant": 3.5, "static_dielectric_constant": 11.2, "mean_born_charges_e": {"Ge": 3.51, "In": 3.15, "O": -1.85, "W": 4.86, "Zn": 2.28}}, "run_times": ["r²SCAN+rVV10 relaxation, perturbation theory with a field and Allen–Feldman sums in our DFT code (102 atoms): 698 s on 16 vCPUs (AMD EPYC)."]}